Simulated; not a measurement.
{"formula": "InCrSnCl6", "space_group": "P312", "property": "effective masses", "method": {"name": "r²SCAN+U+rVV10 without spin–orbit coupling or phonons, as the bare bands' conductivity masses, averaged over each edge's carriers at 300 K", "program": "The DFT code and BoltzTraP2 26.3.1"}, "notes": ["A carrier's mass is the harmonic mean over directions.", "The distance to the next band is the least at one k-point, among the states within 0.1 eV of the edge.", "The masses are averaged over magnetic domains.", "The moments are held in their order, which a real crystal may have lost at 300 K. Another order, even of nearly the same energy, can halve or double a heavy mass.", "These masses can depend strongly on the U, and with the same U two codes differed by a quarter in one of our tests. Real carriers in such a crystal may hop as small polarons, which are left out.", "The remaining notes are on the crystal's structure and ground state.", "In our tests on five chlorides and bromides, the gap in r²SCAN with a U was up to 1.5 eV too narrow.", "r²SCAN+U+rVV10 can choose the wrong magnetic order, or give one to a crystal that really has none."], "caution": "Some of these results are doubtful; see the notes after them.", "values": {"electron_mass_mₑ": 3.6, "electron_masses_by_direction_mₑ": {"in the ab plane": 3.7, "along c": 3.4}, "electron_density_of_states_mass_mₑ": 5.0, "effective_density_of_conduction_states_at_300_K_per_cm3": 2.8e+20, "distance_to_the_next_conduction_band_of_its_spin_eV": 0.05, "hole_mass_mₑ": 1.7, "hole_masses_by_direction_mₑ": {"in the ab plane": 1.4, "along c": 3.4}, "hole_density_of_states_mass_mₑ": 1.9, "effective_density_of_valence_states_at_300_K_per_cm3": 6.7e+19, "distance_to_the_next_valence_band_of_its_spin_eV": 0.37}, "structure": {"cell": {"a": 6.859, "c": 6.34}, "sites": [["In", "1a", 0, 0, 0], ["Cr", "1d", "1/3", "2/3", 0.5], ["Sn", "1f", "2/3", "1/3", 0.5], ["Cl", "6l", 0.0503, 0.3902, 0.2804]], "relaxed_in": "r²SCAN+U+rVV10 (U = 1 eV on Cr)", "starting_structure": "a calculated one from the Alexandria database"}, "ground_state": {"method": "r²SCAN+U+rVV10", "program": "dft", "energy_above_hull_meV_per_atom": 87, "magnetic_order": "antiferromagnetic"}, "notes_on_the_results": {"notes": ["The magnetic cell is twice as large as the crystal's primitive cell. That folds the bands, so the next band can be the same one, brought from another wavevector."], "on_the_method": {"known_error": "We have no test on magnets or on bands as narrow as its electrons', whose masses depend strongly on the functional and the U, and whose real carriers often hop as small polarons."}}, "run_times": {"this_property": ["r²SCAN+U+rVV10 single point with band energies, 6 runs (18 atoms, 96 k-points, spin-polarised): from 36 s (bands at 1 k-point) to 4.7 min (bands at 320 k-points) on 16 vCPUs (Intel Xeon), summing to 15 min.", "BoltzTraP2, band interpolation and Boltzmann transport (18 atoms, 8 bands, 481 irreducible k-points): 6 s on 4 vCPUs (AMD EPYC).", "Together these used 4.0 vCPU-hours."]}}